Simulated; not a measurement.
{"formula": "Ba2SbO4", "space_group": "I4/mmm", "property": "electric field gradients and quadrupole couplings", "method": {"name": "r²SCAN", "program": "dft", "known_error": "In our tests on 74 crystals, 83 quadrupole couplings of various elements lay typically 10% from the measured ones, and within 25% four times in five, though small ones can be far off."}, "notes": ["The gradients are for atoms at rest. Vzz is the tensor's principal value of largest size. A coupling is the size of eQVzz/h, for the isotope's tabulated quadrupole moment Q (Stone, IAEA, INDC(NDS)-0833, 2021). A site's number counts its element's sites in the structure's order.", "Spin–orbit coupling is left out, which can move the gradients at and beside Sb. In our tests it moved some heavy elements' by next to nothing, and Bi's in Bi₂Se₃ by over half."], "caution": "Some of these results are doubtful; see the notes after them.", "structure": {"cell": {"a": 4.235, "c": 13.453}, "sites": [["Ba", "4e", 0, 0, 0.3533], ["Sb", "2a", 0, 0, 0], ["O", "4c", 0, 0.5, 0], ["O", "4e", 0, 0, 0.1602]], "relaxed_in": "r²SCAN", "starting_structure": "a calculated one from the Alexandria database"}, "values": {"sites": {"Ba": {"Vzz_1e21_V_per_m2": -6.63, "asymmetry": 0.0, "isotope": "137Ba", "quadrupole_coupling_size_MHz": 37.8, "highest_NQR_line_MHz": 18.9}, "Sb": {"Vzz_1e21_V_per_m2": -6.57, "asymmetry": 0.0, "Vzz_axis": "along c (towards a neighbouring O)", "isotope": "121Sb", "quadrupole_coupling_size_MHz": 86.2, "highest_NQR_line_MHz": 25.9}, "O1": {"Vzz_1e21_V_per_m2": 11.5, "asymmetry": 0.07, "isotope": "17O", "quadrupole_coupling_size_MHz": 7.1, "highest_NQR_line_MHz": 2.13}, "O2": {"Vzz_1e21_V_per_m2": 4.47, "asymmetry": 0.0, "isotope": "17O", "quadrupole_coupling_size_MHz": 2.77, "highest_NQR_line_MHz": 0.83}}}, "ground_state": {"method": "r²SCAN", "program": "dft", "energy_above_hull_meV_per_atom": 115, "magnetic_order": "none"}, "notes_on_the_results": {"notes": ["By Löwdin's projections, Sb's p orbital along the axis of Vzz holds 0.62 electrons, and the two across it 0.58 each on average. These counts move charge from anions to cations, so they compare only between sites with like neighbours, and to about 0.03 electron. In our tests an imbalance of under 0.2 electron followed the gradient poorly.", "At Ba, O1 and O2, a coarser mesh of k-points may change the gradient by up to a quarter, or by 0.04 × 10²¹ V/m² where it is small.", "The remaining notes are on the crystal's structure and ground state.", "By the formula's charges, its Sb has a partly filled s shell, so in the real crystal those ions may split into two valences and open a gap. In our tests BaBiO₃, SrBiO₃ and BiO₂ were metals with one Bi site, but had gaps in lower forms with two."]}, "run_times": {"this_property": ["r²SCAN single point with electric field gradients (7 atoms, 3,200 k-points): 9 s on 16 vCPUs (Intel Xeon).", "r²SCAN single point with electric field gradients (7 atoms, 1,728 k-points): 27 s on 4 vCPUs (Intel Xeon).", "r²SCAN single point (7 atoms, 800 k-points): 22 s on 4 vCPUs (Intel Xeon).", "Together these used 5.7 vCPU-minutes."]}}